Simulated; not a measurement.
{"formula": "Cs2ZnTe2", "space_group": "Ibam", "property": "spin–orbit splittings at the band edges", "method": {"name": "r²SCAN with spin–orbit coupling", "program": "dft", "known_error": "In our tests on 11 semiconductors with no atom heavier than tellurium, r²SCAN's split-off energies were typically 5% under the measured ones (in Carrier and Wei, arXiv:cond-mat/0403409), while its gaps are usually too narrow, and its spin splittings have had only one test against measurement (Sakano et al., arXiv:1205.3005)."}, "notes": ["The bands, and so the gap, were made self-consistent with spin–orbit coupling, with no atom moved.", "The crystal has an inversion, which with time reversal keeps every level twofold, so no band's spins are split.", "Coordinates of k are in the reciprocal axes of the conventional cell.", "The remaining notes are on the crystal's structure and ground state.", "The gap in r²SCAN+rVV10 is typically 20 to 30% too narrow, by our tests.", "With spin–orbit coupling a gap in r²SCAN+rVV10 is usually too narrow, so it needn't be nearer the real one than the gap without."], "values": {"r²SCAN_gap_without_the_coupling_eV": 2.64, "r²SCAN_gap_with_the_coupling_eV": 2.46, "valence_top_at": "near k = (0, 0, 0.21)", "conduction_bottom_at": "near k = (0.19, 0.01, 0.36)", "valence_spin_splitting_meV": 0, "valence_spin_splitting_coefficient_α_eV_Å": 0, "conduction_spin_splitting_meV": 0, "conduction_spin_splitting_coefficient_α_eV_Å": 0}, "structure": {"cell": {"a": 7.78, "b": 15.141, "c": 7.114}, "sites": [["Cs", "8j", 0.1755, 0.3558, 0], ["Zn", "4a", 0, 0, 0.25], ["Te", "8j", 0.1779, 0.0983, 0]], "relaxed_in": "r²SCAN+rVV10", "starting_structure": "a calculated one, made by putting other elements into a structure from the Materials Project or the Crystallography Open Database and relaxing it with the learned potential PET-OMat"}, "ground_state": {"method": "r²SCAN+rVV10", "program": "dft", "energy_above_hull_meV_per_atom": 0, "magnetic_order": "none"}, "notes_on_the_results": {"notes": ["Without the coupling, neither edge is a threefold level that lies clear of the other bands, so no split-off energy is given."]}, "run_times": {"this_property": ["r²SCAN single point, 2 runs (10 atoms): 12 s (32 k-points) and 22 s (96 k-points) on 4 vCPUs (Intel Xeon).", "r²SCAN single point with band energies, 3 runs (10 atoms, 32 k-points): from 28 s to 32 s (both of those: bands at 30 k-points) on 4 vCPUs (Intel Xeon), summing to 91 s.", "r²SCAN single point with band energies (10 atoms, 32 k-points, bands at 51 k-points): 5 s on 16 vCPUs (AMD EPYC).", "r²SCAN+SOC single point with band energies (10 atoms, 32 k-points, with a search for the band edges over many further k-points): 16 s on 16 vCPUs (AMD EPYC).", "Together these used 14 vCPU-minutes."]}}